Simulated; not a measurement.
{"formula": "CsAlBr4", "space_group": "Pnma", "property": "phonon spectrum", "method": {"name": "harmonic phonons by finite displacements in r²SCAN+rVV10", "program": "Our DFT code for the forces and phonopy 4.13 for the interpolation, with our own scripts for the force constants and sums", "known_error": "In our tests of r²SCAN, 11 of 136 crystals with a measured structure had an imaginary mode, and in 7 crystals whose lowest mode was at 20i to 73i cm⁻¹, VASP's lay within 9 cm⁻¹ of it."}, "notes": ["The force constants are from frozen waves at 8 distinct wavevectors, on a superlattice that is at least 14 Å across.", "The LO–TO splitting is from Born charges and ε∞ found by perturbation theory in our DFT code with r²SCAN.", "The optical frequencies at Γ are without the shift of the longitudinal modes.", "The zone's boundary is listed only where a wave doubles the cell.", "The dispersion's lines are in the reciprocal axes of the conventional cell, and run from Γ up to the wave that doubles the primitive cell. A point with * is interpolated, which is least sure for the lowest branches, and can make a real mode imaginary. At ζ = 0 the longitudinal modes have their shift for that direction.", "A negative frequency is an imaginary one.", "Wavevectors q are in the reciprocal axes of the conventional cell.", "The remaining notes are on the crystal's structure and ground state.", "The gap of a halide in r²SCAN+rVV10 is typically 25 to 35% too narrow, by our tests."], "caution": "Some of these results are doubtful; see the notes after them.", "values": {"has_imaginary_modes": true, "most_imaginary_frequency_cm-1": -10, "most_imaginary_at": "q = (0, 1/2, 1/2)", "highest_frequency_cm-1": 438, "optical_frequencies_at_gamma_cm-1": [-10, 12, 14, 15, 16, 16, 19, 26, 28, 29, 33, 33, 34, 35, 36, 39, 42, 42, 43, 44, 45, 47, 47, 48, 50, 50, 52, 56, 56, 59, 64, 70, 74, 75, 77, 77, 78, 80, 80, 83, 84, 107, 110, 111, 112, 113, 114, 117, 119, 120, 120, 120, 121, 213, 213, 217, 217, 387, 389, 393, 397, 397, 398, 403, 412, 414, 417, 422, 430], "highest_longitudinal_frequency_at_gamma_cm-1": 438, "frequencies_at_zone_boundary_cm-1": {"q = (0, 1/2, 1/2)": [-10, -10, 16, 16, 19, 19, 26, 26, 26, 26, 28, 28, 32, 32, 37, 37, 39, 39, 41, 41, 44, 44, 49, 49, 53, 53, 54, 54, 55, 55, 57, 57, 62, 62, 69, 69, 74, 74, 76, 76, 83, 83, 86, 86, 110, 110, 110, 110, 114, 114, 117, 117, 119, 119, 120, 120, 213, 213, 213, 213, 392, 392, 395, 395, 397, 397, 414, 414, 416, 416, 421, 421], "q = (1/2, 0, 0)": [3, 3, 11, 11, 13, 13, 18, 18, 23, 23, 26, 26, 29, 29, 33, 33, 37, 37, 38, 38, 42, 42, 45, 45, 46, 46, 49, 49, 49, 49, 52, 52, 66, 66, 74, 74, 77, 77, 79, 79, 80, 80, 83, 83, 108, 108, 112, 112, 113, 113, 118, 118, 119, 119, 122, 122, 213, 213, 217, 217, 388, 388, 395, 395, 397, 397, 409, 409, 416, 416, 435, 435], "q = (1/2, 0, 1/2)": [5, 5, 10, 10, 14, 14, 19, 19, 26, 26, 27, 27, 29, 29, 30, 30, 35, 35, 40, 40, 42, 42, 43, 43, 47, 47, 50, 50, 53, 53, 54, 54, 65, 65, 69, 69, 76, 76, 80, 80, 80, 80, 82, 82, 110, 110, 112, 112, 115, 115, 116, 116, 120, 120, 120, 120, 214, 214, 216, 216, 388, 388, 395, 395, 404, 404, 407, 407, 416, 416, 431, 431], "q = (0, 0, 1/2)": [8, 8, 9, 9, 15, 15, 18, 18, 23, 23, 29, 29, 31, 31, 33, 33, 37, 37, 39, 39, 40, 40, 42, 42, 47, 47, 49, 49, 49, 49, 58, 58, 65, 65, 71, 71, 76, 76, 80, 80, 80, 80, 82, 82, 110, 110, 112, 112, 115, 115, 117, 117, 120, 120, 120, 120, 214, 214, 216, 216, 388, 388, 395, 395, 401, 401, 412, 412, 419, 419, 427, 427], "q = (0, 1/2, 0)": [9, 9, 10, 10, 18, 18, 22, 22, 25, 25, 31, 31, 32, 32, 36, 36, 40, 40, 40, 40, 44, 44, 45, 45, 51, 51, 53, 53, 59, 59, 61, 61, 62, 62, 68, 68, 73, 73, 76, 76, 83, 83, 86, 86, 109, 109, 111, 111, 114, 114, 115, 115, 120, 120, 120, 120, 213, 213, 213, 213, 393, 393, 394, 394, 406, 406, 409, 409, 410, 410, 424, 424], "q = (1/2, 1/2, 0)": [9, 9, 9, 9, 24, 24, 24, 24, 27, 27, 27, 27, 31, 31, 31, 31, 39, 39, 39, 39, 48, 48, 48, 48, 54, 54, 54, 54, 58, 58, 58, 58, 64, 64, 64, 64, 74, 74, 74, 74, 85, 85, 85, 85, 110, 110, 110, 110, 115, 115, 115, 115, 120, 120, 120, 120, 213, 213, 213, 213, 394, 394, 394, 394, 403, 403, 403, 403, 421, 421, 421, 421], "q = (1/2, 1/2, 1/2)": [13, 13, 13, 13, 21, 21, 21, 21, 29, 29, 29, 29, 34, 34, 34, 34, 38, 38, 38, 38, 46, 46, 46, 46, 50, 50, 50, 50, 59, 59, 59, 59, 65, 65, 65, 65, 75, 75, 75, 75, 84, 84, 84, 84, 110, 110, 110, 110, 116, 116, 116, 116, 119, 119, 119, 119, 213, 213, 213, 213, 393, 393, 393, 393, 406, 406, 406, 406, 420, 420, 420, 420]}, "dispersion_cm-1": {"(ζ, 0, 0)": {"ζ = 0": [-10, 0, 0, 0, 14, 15, 15, 16, 16, 19, 25, 28, 29, 33, 33, 34, 35, 36, 39, 42, 43, 43, 44, 45, 47, 47, 48, 50, 50, 52, 56, 56, 59, 64, 74, 75, 77, 77, 78, 79, 80, 80, 83, 84, 107, 110, 111, 112, 113, 114, 117, 119, 120, 120, 121, 123, 213, 213, 217, 217, 387, 389, 393, 397, 397, 398, 403, 412, 417, 422, 430, 438], "ζ = 1/4*": [-7, 2, 10, 10, 11, 16, 17, 18, 18, 18, 26, 27, 29, 30, 31, 35, 35, 38, 39, 39, 43, 44, 46, 46, 46, 47, 47, 48, 49, 51, 52, 54, 61, 70, 71, 76, 76, 78, 78, 80, 80, 80, 83, 84, 107, 109, 112, 112, 113, 114, 118, 119, 119, 120, 121, 122, 213, 213, 217, 217, 387, 388, 394, 396, 397, 398, 405, 413, 414, 420, 432, 437], "ζ = 1/2": [3, 3, 11, 11, 13, 13, 18, 18, 23, 23, 26, 26, 29, 29, 33, 33, 37, 37, 38, 38, 42, 42, 45, 45, 46, 46, 49, 49, 49, 49, 52, 52, 66, 66, 74, 74, 77, 77, 79, 79, 80, 80, 83, 83, 108, 108, 112, 112, 113, 113, 118, 118, 119, 119, 122, 122, 213, 213, 217, 217, 388, 388, 395, 395, 397, 397, 409, 409, 416, 416, 435, 435]}, "(0, ζ, 0)": {"ζ = 0": [0, 0, 0, 12, 12, 14, 15, 16, 16, 19, 25, 28, 29, 33, 33, 34, 35, 36, 42, 42, 42, 43, 44, 45, 47, 47, 48, 50, 50, 56, 56, 59, 60, 64, 70, 74, 75, 77, 77, 78, 80, 80, 83, 84, 107, 111, 111, 112, 113, 114, 117, 119, 120, 120, 121, 121, 213, 213, 217, 217, 387, 393, 397, 397, 398, 403, 412, 414, 414, 417, 422, 430], "ζ = 1/12*": [-1, 4, 9, 11, 11, 14, 16, 17, 18, 20, 24, 29, 30, 33, 33, 35, 35, 36, 39, 42, 42, 44, 44, 46, 46, 48, 48, 50, 51, 56, 56, 59, 61, 64, 70, 72, 75, 77, 78, 79, 80, 80, 83, 84, 107, 111, 112, 112, 113, 114, 117, 119, 120, 120, 120, 121, 213, 213, 217, 217, 387, 393, 396, 397, 399, 403, 412, 414, 414, 417, 421, 430], "ζ = 1/4*": [6, 9, 10, 11, 13, 18, 19, 20, 22, 27, 28, 29, 33, 33, 35, 35, 37, 39, 40, 40, 42, 43, 43, 46, 48, 49, 52, 52, 53, 56, 60, 61, 61, 65, 66, 67, 73, 77, 77, 78, 82, 84, 84, 85, 110, 110, 111, 112, 113, 115, 116, 116, 119, 120, 120, 120, 212, 213, 215, 216, 390, 394, 394, 396, 401, 404, 410, 413, 414, 415, 420, 428], "ζ = 1/2": [9, 9, 10, 10, 18, 18, 22, 22, 25, 25, 31, 31, 32, 32, 36, 36, 40, 40, 40, 40, 44, 44, 45, 45, 51, 51, 53, 53, 59, 59, 61, 61, 62, 62, 68, 68, 73, 73, 76, 76, 83, 83, 86, 86, 109, 109, 111, 111, 114, 114, 115, 115, 120, 120, 120, 120, 213, 213, 213, 213, 393, 393, 394, 394, 406, 406, 409, 409, 410, 410, 424, 424]}, "(0, 0, ζ)": {"ζ = 0": [-10, 0, 0, 0, 12, 14, 15, 16, 16, 23, 25, 28, 29, 33, 33, 34, 35, 36, 39, 42, 42, 43, 44, 45, 47, 47, 48, 50, 52, 53, 56, 58, 63, 64, 70, 74, 75, 77, 77, 78, 80, 80, 83, 84, 107, 110, 111, 112, 114, 114, 117, 119, 120, 120, 121, 121, 213, 213, 217, 217, 387, 389, 393, 397, 397, 403, 412, 414, 417, 420, 422, 433], "ζ = 1/4*": [-6, 6, 9, 13, 14, 15, 15, 17, 19, 22, 23, 30, 32, 33, 33, 34, 35, 35, 38, 38, 40, 43, 44, 45, 46, 47, 47, 50, 52, 53, 56, 58, 64, 64, 70, 73, 76, 77, 78, 78, 80, 80, 82, 83, 108, 110, 112, 112, 113, 115, 117, 118, 120, 120, 120, 121, 213, 214, 216, 217, 387, 388, 394, 396, 398, 402, 412, 413, 418, 419, 423, 431], "ζ = 1/2": [8, 8, 9, 9, 15, 15, 18, 18, 23, 23, 29, 29, 31, 31, 33, 33, 37, 37, 39, 39, 40, 40, 42, 42, 47, 47, 49, 49, 49, 49, 58, 58, 65, 65, 71, 71, 76, 76, 80, 80, 80, 80, 82, 82, 110, 110, 112, 112, 115, 115, 117, 117, 120, 120, 120, 120, 214, 214, 216, 216, 388, 388, 395, 395, 401, 401, 412, 412, 419, 419, 427, 427]}}, "density_of_states": {"bin_width_cm-1": 25, "percent_of_modes": [12, 24, 15, 10, 17, 0, 0, 0, 6, 0, 0, 0, 0, 0, 0, 7, 9, 2], "percent_imaginary": 0.6}, "mean_frequency_cm-1": null, "zero_point_energy_meV_per_atom": null, "vibrational_entropy_J_per_K_mol_atoms": null, "isochoric_heat_capacity_J_per_K_mol_atoms": null}, "structure": {"cell": {"a": 12.082, "b": 7.404, "c": 9.791}, "sites": [["Cs", "4c", 0.1811, 0.25, 0.1731], ["Al", "4c", 0.0727, 0.25, 0.6926], ["Br", "4c", 0.2277, 0.25, 0.5555], ["Br", "4c", 0.4101, 0.25, 0.9291], ["Br", "8d", 0.0818, 0.0002, 0.8335]], "relaxed_in": "r²SCAN+rVV10", "starting_structure": "a measured one from the Crystallography Open Database"}, "ground_state": {"method": "r²SCAN+rVV10", "program": "our DFT code", "energy_above_hull_meV_per_atom": 5, "magnetic_order": "none"}, "notes_on_the_results": {"notes": ["There are imaginary modes at 2 of the 8 wavevectors that were calculated. The lowest calculated mode is 10i cm⁻¹ at q = (0, 1/2, 1/2). It has 85% of its kinetic energy on Br and 13% on Cs. Br moves furthest. So the crystal would probably distort at 0 K, unless zero-point motion prevents it. Heat can make such a structure stable, which harmonic phonons can't show.", "The sums over the modes don't count as values, since they need every mode to be real. With every imaginary mode, which is 0.6% of all, taken as a real one of the same size, the sums over the zone give a mean frequency of 127 cm⁻¹, a zero-point energy of 23.6 meV per atom, and at 298 K an entropy of 51.0 and a heat capacity of 23.5 J/(K·mol of atoms). The lowest gap in the spectrum runs from 86 to 107 cm⁻¹.", "The remaining notes are on the crystal's structure and ground state.", "The crystal lies 5 meV per atom above another structure of this formula, one built by analogy with a form of CsTlBr₄, in space group P2_12_12_1."]}, "run_times": {"this_property": ["Our DFT code, r²SCAN+rVV10 single point (24 atoms, 16 k-points): 21 s on 4 vCPUs (AMD EPYC).", "Our DFT code, r²SCAN+rVV10 single point, 93 runs: from 7 s (24 atoms, 16 k-points) to 30 s (48 atoms, 8 k-points) on 16 vCPUs (AMD EPYC), summing to 27 min.", "Our DFT code, r²SCAN DFPT permittivity and Born charges with their ground state (24 atoms, 12 k-points, further k-points of its own for the field's response): 36 s on 16 vCPUs (AMD EPYC).", "phonopy, phonon spectrum and thermal properties from given force constants (24 atoms): 4 s on 4 vCPUs (AMD EPYC).", "phonopy, phonon density of states from given force constants (24 atoms): 2 s on 4 vCPUs (AMD EPYC).", "phonopy, phonon dispersion from given force constants (24 atoms): 2 s on 4 vCPUs (AMD EPYC).", "Together these used 7.4 vCPU-hours."]}}